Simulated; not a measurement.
{"material": "amorphous La₅₃Zr₄₀Ta₇ oxide", "nominal_atomic_percent": {"La": 19.13, "O": 63.9, "Ta": 2.53, "Zr": 14.44}, "how_its_cells_were_made": "The learned potential PET-MAD-S 1.6 cooled 6 melts of about 102 atoms (starting temperature 4000 to 4400 K) at 88 to 280 K/ps, with its pressure corrected to DFT's, to 45% of their starting temperature, and then to 300 K in a few ps. VASP, in r²SCAN+rVV10 without spin, then relaxed each glass's atoms and volume at 0 K. Springs kept the hot anions from pairing. So fast a quench leaves more disorder than a real glass has, and the composition may really crystallise or unmix.", "cells": 6, "density": {"method": "The volume that VASP's r²SCAN+rVV10 gave after the learned potential's quench.", "known_error": "It was 4% from the measured density (root mean square) in 45 oxide glasses and dense films.", "g_per_cm3": 6.09}, "thermal_conductivity": {"method": "Calculated by the harmonic theory of Allen and Feldman, in r²SCAN+rVV10 without spin, by our plane-wave PAW DFT code. That relaxed each cell's atoms again at its volume, to 0.003 eV/Å, and found its force constants by perturbation theory, at 500 eV and Γ. They were interpolated to 4×4×4 wavevectors, with the long-ranged forces of the Born charges. A mode's diffusivity sums its couplings to the others by the heat flux, and we gave that sum's delta function a Gaussian's standard deviation of 0.92 to 0.97 meV, which is four spacings of the lower half of the modes. The modes have Bose–Einstein statistics, and the structure is frozen at every temperature. Anharmonicity, the long free paths of sound waves, any electrons' heat and a film's interfaces are left out.", "known_error": "It usually reads low, and it failed its check on films. For about 55 bulk oxide glasses at room temperature, it gave a median 0.8 of the measured value, and 0.65 to 1.1 for eight in ten. About a quarter of those were measured as diffusivities, which we multiplied by our own heat capacities. For 19 oxide and nitride films the median was 0.8 too, but that range was 0.5 to 1.6, and it predicted the changes between one laboratory's films no better than assuming none. In–Zn and In–Ga–Zn oxides read 0.45 to 0.75, and no oxide of Hf or Zr could be checked. Other temperatures are nearly unchecked, and the cold values can be much lower still, as Si₃N₄'s was at 100 K.", "numerical_tests": "In tests on three to fourteen oxide cells each, other k-points, a higher cutoff or HSE06 moved the value at 300 K by under 2%. Twice the atoms moved Al₂O₃'s by 2%, and SiO₂'s by −1 ± 8%. VASP's force constants, with our own sum, agreed within 3% in two cells.", "cautions": ["Some of these results are doubtful; see the notes after them."], "at_300_k_w_per_m_k": 0.787, "its_standard_error_over_the_cells": 0.007, "by_cell_at_300_k_w_per_m_k": {"1": 0.797, "2": 0.759, "3": 0.784, "4": 0.805, "5": 0.776, "6": 0.799}, "thermal_diffusivity_at_300_k_mm2_per_s": 0.35, "by_temperature_w_per_m_k": {"100 K": 0.42, "150 K": 0.569, "200 K": 0.671, "250 K": 0.74, "300 K": 0.787, "400 K": 0.842, "500 K": 0.872, "600 K": 0.89}, "notes_on_the_results": {"cautions": ["In cell 5, some interpolated modes away from Γ are imaginary, and are left out."]}}, "minimum_thermal_conductivity": {"method": "Cahill and Pohl's formula, for comparison, with the speeds of sound from Voigt's averages of VASP's r²SCAN+rVV10 elastic constants. For those a learned potential proposed how the ions follow a strain.", "known_error": "For about 75 oxides and nitrides, the value at 300 K was a median 1.0 times the measured one, and 0.7 to 1.6 for eight in ten. Such cells' Young's moduli average about a fifth under the measured ones, so the speeds are probably a tenth low.", "longitudinal_and_transverse_speeds_km_per_s": [4.97, 2.49], "at_300_k_w_per_m_k": 0.83, "at_high_temperature_w_per_m_k": 0.92}, "thermodynamics": {"method": "Our harmonic sums over the same r²SCAN+rVV10 modes of our DFT code, at constant volume.", "known_error": "They weren't checked against measurements. They leave out anharmonicity, expansion, the glass transition and the configurational entropy.", "heat_capacity_j_per_g_k": {"100 K": 0.169, "150 K": 0.247, "200 K": 0.303, "250 K": 0.342, "300 K": 0.369, "400 K": 0.402, "500 K": 0.42, "600 K": 0.43}, "vibrational_entropy_at_300_k_j_per_k_and_mole_of_atoms": 22.9, "zero_point_energy_mev_per_atom": 58.4}, "vibrations": {"method": "Our sums over the same harmonic r²SCAN+rVV10 modes and Allen–Feldman diffusivities of our DFT code, with the cells pooled. A participation ratio is 1 where all atoms share a mode's energy equally.", "known_error": "They weren't checked against measurements. In four cells of various glasses, VASP's wavenumbers agreed within about 5 cm⁻¹ (root mean square). So small a cell describes the lowest band poorly, and overstates a localised mode's participation ratio.", "columns": ["per cent of the modes", "their mean diffusivity in mm²/s", "per cent of the conductivity at 300 K", "their mean participation ratio at Γ", "per cent of the infrared intensity at Γ, by the Born charges of every cell"], "by_wavenumber_per_cm": {"0 to 50": [2.4, 0.784, 6.6, 0.17, 0.3], "50 to 100": [9.5, 0.491, 16.4, 0.24, 1.4], "100 to 150": [11.3, 0.411, 16.0, 0.3, 3.0], "150 to 200": [10.0, 0.345, 11.5, 0.38, 6.9], "200 to 250": [9.5, 0.287, 8.8, 0.41, 9.5], "250 to 300": [9.3, 0.289, 8.2, 0.39, 16.3], "300 to 350": [9.1, 0.317, 8.4, 0.38, 21.2], "350 to 400": [7.9, 0.311, 6.7, 0.36, 11.1], "400 to 450": [7.1, 0.294, 5.3, 0.34, 7.8], "450 to 500": [6.3, 0.281, 4.1, 0.3, 7.5], "500 to 550": [5.2, 0.295, 3.3, 0.3, 6.3], "550 to 600": [4.0, 0.273, 2.1, 0.26, 3.2], "600 to 650": [2.5, 0.279, 1.2, 0.2, 2.3], "650 to 700": [2.7, 0.206, 0.9, 0.18, 1.6], "700 to 750": [1.9, 0.164, 0.4, 0.13, 0.8], "750 to 800": [0.7, 0.063, 0.1, 0.07, 0.4], "800 to 850": [0.5, 0.062, 0.0, 0.05, 0.2], "850 to 900": [0.2, 0.003, 0.0, 0.03, 0.1]}}, "dielectric_response": {"method": "Perturbation theory in r²SCAN+rVV10 by our DFT code, on a shifted 2×2×2 mesh, with the ions' part from the harmonic modes at Γ. One soft mode can dominate that part in a cell, so these are medians over every cell.", "known_error": "These weren't themselves checked against measurements. In 356 oxide cells both constants were a median 2% above those of a method in VASP, whose static constant erred by about 25% against measured oxides. That one was 1.6 to 1.8 times too high for five of nine films with much La or Zr, and only 0.4 to 0.6 of the four highest measured constants, those of Nb₂O₅, SrTa₂O₆, LaLuO₃ and a bismuth borate.", "electronic_dielectric_constant": 4.38, "static_dielectric_constant": 25.6, "mean_born_charges_e": {"La": 4.19, "O": -2.62, "Ta": 6.05, "Zr": 4.96}}, "notes_on_the_results": {"remarks": ["1 of the 6 melts showed Bragg peaks at first, and ended amorphous only when cooled again, faster."]}, "run_times": ["r²SCAN+rVV10 relaxation, perturbation theory with a field and Allen–Feldman sums in our DFT code, 6 runs (100 to 103 atoms): 575 to 797 s each on 16 vCPUs (AMD EPYC)."]}